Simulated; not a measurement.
{"formula": "C6H6ClCuNO3", "space_group": "P-1", "property": "band gap", "method": {"name": "HSE06, without phonons or spin–orbit coupling", "program": "dft", "known_error": "In our tests on nine magnetic oxides of copper, HSE06's gap was always wider than the measured one, by 1.4 eV on average."}, "notes": ["Excitations within a partly filled d shell can absorb light far below this gap.", "Coordinates of k are in the reciprocal axes of the conventional cell.", "The remaining notes are on the crystal's structure and ground state.", "r²SCAN binds monovalent Cu in oxides too weakly against divalent Cu and the metal, by about 0.1 eV for each Cu atom in our test against measurement. So it makes Cu₂O unstable against CuO and Cu, though the real one is stable. r²SCAN binds monovalent Cu in halides too weakly against divalent Cu and the metal, by 0.3 to 0.5 eV for each Cu atom in our tests against measurement. So it makes the real CuCl, CuBr and CuI unstable, and halides with less Cu too stable.", "r²SCAN+rVV10 can choose the wrong magnetic order, or give one to a crystal that really has none."], "caution": "The crystal's structure or ground state is in some doubt; see the notes after the results.", "values": {"band_gap_eV": 3.27, "gap_type": "direct", "valence_top_at": "zone-boundary point k = (0, 0, 0.5)", "conduction_bottom_at": "zone-boundary point k = (0, 0, 0.5)", "least_direct_gap_eV": 3.27, "sizes_of_the_largest_moments_within_atomic_spheres_μB": {"Cu": 0.78}}, "structure": {"cell": {"a": 7.304, "b": 9.684, "c": 11.587, "alpha": 110.93, "beta": 103.81, "gamma": 97.27}, "sites": [["N", "2i", 0.2682, 0.3885, 0.1144], ["N", "2i", 0.228, 0.6071, 0.8782], ["H", "2i", 0.2192, 0.1636, 0.7016], ["H", "2i", 0.1877, 0.174, 0.5663], ["H", "2i", 0.1847, 0.1787, 0.9614], ["H", "2i", 0.1618, 0.0339, 0.1012], ["H", "2i", 0.1524, 0.521, 0.5611], ["H", "2i", 0.1447, 0.4038, 0.7183], ["H", "2i", 0.3356, 0.9571, 0.8825], ["H", "2i", 0.3533, 0.5894, 0.277], ["H", "2i", 0.3414, 0.4623, 0.4295], ["H", "2i", 0.3088, 0.8197, 0.0276], ["H", "2i", 0.522, 0.0659, 0.6346], ["H", "2i", 0.5097, 0.1688, 0.5538], ["Cu", "2i", 0.1456, 0.8784, 0.3957], ["Cu", "2i", 0.2495, 0.4989, 0.9971], ["C", "2i", 0.2181, 0.236, 0.0655], ["C", "2i", 0.2049, 0.1569, 0.1428], ["C", "2i", 0.2725, 0.8285, 0.6232], ["C", "2i", 0.1886, 0.5922, 0.6634], ["C", "2i", 0.1839, 0.5256, 0.7505], ["C", "2i", 0.2464, 0.7494, 0.7103], ["C", "2i", 0.2471, 0.2379, 0.276], ["C", "2i", 0.2332, 0.1573, 0.3636], ["C", "2i", 0.2896, 0.8342, 0.8432], ["C", "2i", 0.3125, 0.467, 0.2426], ["C", "2i", 0.3047, 0.3955, 0.3263], ["C", "2i", 0.2761, 0.7594, 0.9237], ["O", "2i", 0.1265, 0.1245, 0.6144], ["O", "2i", 0.1539, 0.7686, 0.5081], ["O", "2i", 0.4076, 0.9435, 0.6709], ["O", "2i", 0.1404, 1.0198, 0.3091], ["O", "2i", 0.3131, 0.2314, 0.4838], ["O", "2i", 0.4, 0.8584, 0.3851], ["Cl", "2i", 0.0446, 0.6715, 0.1364], ["Cl", "2i", 0.4535, 0.3247, 0.8692]], "relaxed_in": "r²SCAN+rVV10", "starting_structure": "a measured one from the Crystallography Open Database"}, "ground_state": {"method": "r²SCAN+rVV10", "program": "dft", "energy_above_hull_meV_per_atom": 192, "band_gap_eV": 1.17, "magnetic_order": "antiferromagnetic"}, "notes_on_the_results": {"notes": ["The valence bands are as high at the zone-boundary point k = (0, 0.5, −0.5), to within 0.01 eV.", "The remaining notes are on the crystal's structure and ground state.", "The crystal's relaxation moved far from the starting structure.", "Its volume ends 8% smaller and its cell's b ends 8% shorter than in the measured structure from which it began."]}, "run_times": {"this_property": ["HSE06 single point with band energies (72 atoms, 12 k-points, bands at 6 k-points, spin-polarised): 21 min on 32 vCPUs (AMD EPYC)."]}}